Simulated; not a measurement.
{"formula": "LaY2Cu2Al7", "space_group": "R-3m", "property": "plasma frequency and Fermi velocity", "method": {"name": "r²SCAN", "program": "The DFT code and BoltzTraP2 26.3.1", "known_error": "In our tests on 28 metals, its plasma frequencies missed the measured ones by 13% in the median and were mostly too high, most of all in the magnets Fe and FeSn, at 1.7 and 2.6 times the measured."}, "notes": ["BoltzTraP2 interpolated the bands from 728 irreducible k-points. The sums over the Fermi surface are at 300 K, without spin–orbit coupling. The plasma frequency is Drude's, unscreened. All electrons are taken to have one mean free path λ, which isn't calculated. Correlations that make electrons heavier are left out."], "values": {"plasma_frequency_eV": 3.77, "rms_fermi_velocity_1e5_m_per_s": 4.82, "resistivity_times_mean_free_path_1e-16_ohm_m2": 18.5, "lowest_plasma_frequency_eV": 3.37, "highest_plasma_frequency_eV": 3.95, "resistivity_times_mean_free_path_along_best_axis_1e-16_ohm_m2": 16.7, "resistivity_times_mean_free_path_along_worst_axis_1e-16_ohm_m2": 23.5}, "structure": {"cell": {"a": 5.531, "c": 25.616}, "sites": [["La", "3a", 0, 0, 0], ["Y", "6c", 0, 0, 0.1421], ["Cu", "6c", 0, 0, 0.3354], ["Al", "3b", 0, 0, 0.5], ["Al", "18h", 0.1637, 0.8363, 0.254]], "relaxed_in": "r²SCAN", "starting_structure": "a calculated one from the Open Quantum Materials Database"}, "ground_state": {"method": "r²SCAN", "program": "dft", "energy_above_hull_meV_per_atom": 0, "magnetic_order": "none"}, "notes_on_the_results": {"notes": ["The plasma frequency is 3.95 eV in the ab plane and 3.37 along c, with a root mean square of 3.77. On their own k-mesh, these sums have 0.44 states per eV and atom at the Fermi level.", "The resistivity times λ is 16.7 × 10⁻¹⁶ Ω m² in the ab plane and 23.5 along c, with a harmonic mean of 18.5."]}, "run_times": {"this_property": ["r²SCAN single point with band energies (12 atoms, 196 k-points, bands at 48 k-points): 15 s on 4 vCPUs (AMD EPYC).", "r²SCAN single point with band energies, 6 runs (12 atoms, 196 k-points): from 9 s (bands at 132 k-points) to 23 s (bands at 728 k-points) on 16 vCPUs (AMD EPYC), summing to 1.8 min.", "BoltzTraP2, band interpolation and Boltzmann transport, 4 runs (12 atoms, 5 bands): from 3 s (48 irreducible k-points) to 6 s (728 irreducible k-points) on 4 vCPUs (Intel Xeon), summing to 18 s.", "Together these used 31 vCPU-minutes."]}}